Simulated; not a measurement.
{"material": "amorphous W₇₁Al₂₉", "family": "amorphous metals", "design": {"base": "W", "second": "Al", "second_percent": 29, "third": null, "third_percent": 0, "fourth": null, "fourth_percent": 0}, "nominal_atomic_percent": {"Al": 29.0, "W": 71.0}, "method": "One cell of this glass, which learned potentials quenched from the melt and DFT then relaxed. One cell's values scatter about the glass's. So fast a quench leaves more disorder than a real glass has, and the composition may really crystallise or unmix. VASP then calculated the cells in r²SCAN at one k-point, without spin. A cell counts as relaxed if no force is over 0.15 eV/Å. For the moduli, our DFT code relaxed the atoms of this cell further, to a tolerance of 0.01 eV/Å, in r²SCAN at one k-point, at VASP's volume and with spin treated as in VASP. No atom moved by more than 0.03 Å. Our DFT code then relaxed the atoms again under each of six strains, at ±1%. A cell gives no moduli if an atom then moves by over 0.15 Å. One k-point is coarse for a metal, so a finer mesh could move the moduli either way. The moduli are Voigt's averages, an upper bound. Neighbours are counted within the mean of their solid-angle shells, and their means are over the atoms. The mean bond length averages each kind of bond's median. The formation energy is from the elements' crystals and molecules, whose runs had their own cutoff and k-meshes, with no correction.", "check_against_measurements": {"summary": "Against measurements on amorphous metals, this method's mean error, and its root-mean-square error in a change, were: density 3% high and 9% (31 cases); Young's modulus 9% low and 17% (58 cases, and 2 with no value). Over amorphous materials of all sorts, they were 1% high and 2% for 50 bond lengths, and 1% high and 13% for 53 coordination numbers. No formation energy or thermal conductivity was compared. Magnetisations were compared almost only for alloys rich in Fe, Co and Ni. The spins start parallel, so a dilute alloy can keep a moment here and really be no ferromagnet, as Co₄₅Y₅₅ did, with 0.12 T. Moduli for which DFT relaxed the atoms under strain, as here, weren't compared with measurements. In those that were, a learned potential proposed how the atoms shift, which relaxes them less fully, and so gives stiffer values. So this record's method is probably further below measured moduli, on average, than that comparison shows.", "properties": {"density": {"bar": "missed, with an error in a change of 9%, against a bar of 5.5% and 80% for predicting no change", "least_change_taken_as_resolved": "10%"}, "Young's modulus": {"bar": "unchecked", "least_change_taken_as_resolved": "22%"}}}, "atoms_in_the_cell": {"Al": 30, "W": 73}, "density_g_per_cm3": 14.472, "youngs_modulus_gpa": 192.328, "mean_coordination": 12.544, "mean_bond_length_angstrom": 2.829, "formation_energy_ev_per_atom": 0.215, "bulk_modulus_gpa": 222.219, "shear_modulus_gpa": 70.93, "failures": [], "structure_from_the_learned_potential": {"cubic_cell_side_angstrom": 11.79, "positions_angstrom": {"Al": [[6.968, 9.595, 2.325], [6.267, 7.584, 4.187], [3.113, 8.659, 11.069], [5.392, 10.935, 7.635], [9.903, 1.307, 7.05], [1.497, 2.802, 3.427], [2.051, 3.236, 8.551], [7.388, 4.458, 1.686], [3.379, 10.373, 2.947], [4.007, 5.924, 5.221], [1.951, 1.637, 1.082], [5.907, 6.353, 6.82], [10.928, 1.554, 2.218], [7.429, 11.296, 11.409], [3.326, 6.17, 10.295], [9.45, 0.52, 4.342], [4.404, 3.012, 9.682], [11.08, 4.27, 3.267], [9.458, 1.272, 11.57], [9.079, 8.851, 7.14], [11.411, 3.391, 7.561], [1.596, 9.172, 1.443], [1.275, 9.348, 4.319], [5.416, 11.483, 1.453], [7.278, 2.377, 5.463], [8.404, 9.849, 4.524], [2.233, 1.541, 5.424], [11.318, 7.699, 7.518], [5.307, 9.865, 10.853], [0.637, 4.934, 1.156]], "W": [[11.034, 10.246, 2.963], [3.225, 3.806, 1.84], [10.015, 6.414, 0.793], [3.157, 10.498, 8.95], [7.073, 3.028, 10.589], [0.871, 7.106, 11.256], [8.727, 2.802, 3.221], [0.146, 11.593, 0.407], [5.444, 10.163, 4.579], [8.309, 0.507, 9.084], [1.152, 9.691, 7.024], [10.917, 8.974, 0.573], [3.402, 5.858, 7.734], [5.671, 5.272, 9.228], [8.105, 5.547, 10.795], [7.591, 7.164, 8.745], [11.752, 2.601, 11.417], [7.175, 1.772, 1.066], [9.799, 10.585, 10.643], [1.963, 5.409, 3.601], [5.792, 2.741, 2.912], [0.818, 10.024, 10.136], [8.154, 8.624, 11.653], [7.554, 9.759, 9.158], [7.025, 6.954, 1.546], [3.921, 8.477, 6.348], [3.065, 10.972, 5.723], [0.841, 5.644, 8.483], [4.843, 8.109, 8.791], [11.405, 2.264, 5.062], [4.848, 3.769, 6.923], [11.198, 0.928, 9.548], [4.699, 8.642, 1.523], [5.117, 1.014, 5.533], [6.636, 8.835, 6.577], [1.589, 7.121, 5.852], [7.758, 11.417, 6.525], [11.607, 11.348, 5.507], [1.999, 7.97, 8.725], [4.485, 2.019, 0.351], [7.53, 4.385, 7.612], [10.712, 8.253, 4.966], [6.945, 0.358, 3.616], [2.914, 6.55, 1.08], [11.067, 5.031, 10.524], [6.717, 4.848, 4.503], [9.685, 3.732, 0.79], [9.379, 3.918, 5.68], [9.19, 8.276, 2.595], [9.083, 5.875, 3.524], [10.068, 7.828, 9.88], [1.865, 4.145, 6.011], [2.315, 1.157, 10.211], [11.32, 5.594, 5.648], [4.936, 5.696, 2.733], [9.838, 5.567, 8.155], [8.443, 6.679, 5.907], [5.203, 4.696, 0.111], [3.715, 1.117, 3.115], [1.063, 0.606, 7.629], [5.354, 0.574, 10.16], [8.981, 11.179, 1.724], [2.246, 3.907, 11.141], [5.645, 7.248, 11.176], [6.445, 1.916, 8.017], [3.712, 1.204, 7.778], [10.543, 10.592, 8.097], [3.262, 7.831, 3.633], [1.265, 0.088, 3.216], [3.946, 3.456, 4.483], [0.121, 7.182, 2.852], [3.086, 11.202, 0.239], [9.379, 3.053, 9.385]]}}, "structure_relaxed_by_dft": {"cubic_cell_side_angstrom": 11.775, "positions_angstrom": {"Al": [[6.975, 9.518, 2.284], [6.12, 7.606, 4.193], [3.091, 8.664, 11.05], [5.342, 10.864, 7.592], [9.825, 1.272, 7.023], [1.49, 2.819, 3.443], [2.119, 3.278, 8.506], [7.355, 4.376, 1.601], [3.322, 10.383, 2.966], [4.018, 5.936, 5.185], [1.922, 1.667, 1.095], [5.888, 6.305, 6.765], [10.893, 1.579, 2.216], [7.385, 11.237, 11.423], [3.317, 6.19, 10.271], [9.459, 0.479, 4.332], [4.443, 3.06, 9.654], [11.079, 4.309, 3.259], [9.44, 1.248, 11.543], [9.017, 8.91, 7.123], [11.414, 3.335, 7.543], [1.611, 9.145, 1.468], [1.24, 9.335, 4.329], [5.397, 11.452, 1.507], [7.265, 2.371, 5.458], [8.288, 9.795, 4.559], [2.3, 1.606, 5.486], [11.25, 7.727, 7.482], [5.284, 9.844, 10.857], [0.66, 4.944, 1.151]], "W": [[11.056, 10.251, 2.916], [3.223, 3.816, 1.85], [10.028, 6.377, 0.814], [3.161, 10.448, 8.925], [7.058, 3.033, 10.61], [0.852, 7.11, 11.232], [8.746, 2.838, 3.267], [0.119, 11.619, 0.385], [5.424, 10.194, 4.533], [8.322, 0.465, 9.094], [1.171, 9.677, 7.023], [10.909, 8.978, 0.566], [3.365, 5.878, 7.703], [5.663, 5.348, 9.212], [8.115, 5.546, 10.809], [7.588, 7.136, 8.732], [11.706, 2.631, 11.36], [7.198, 1.7, 1.06], [9.751, 10.518, 10.596], [1.94, 5.407, 3.612], [5.823, 2.688, 2.917], [0.828, 10.049, 10.148], [8.178, 8.592, 11.716], [7.495, 9.737, 9.162], [7.116, 6.868, 1.618], [3.914, 8.442, 6.344], [3.103, 10.993, 5.694], [0.821, 5.641, 8.397], [4.869, 8.083, 8.794], [11.383, 2.244, 5.041], [4.778, 3.667, 6.893], [11.186, 0.895, 9.551], [4.612, 8.655, 1.51], [5.111, 1.004, 5.553], [6.595, 8.792, 6.581], [1.592, 7.098, 5.843], [7.636, 11.446, 6.471], [11.687, 11.432, 5.462], [1.957, 7.974, 8.729], [4.455, 2.009, 0.325], [7.47, 4.375, 7.606], [10.604, 8.252, 4.956], [6.99, 0.346, 3.605], [2.959, 6.548, 1.08], [11.089, 5.022, 10.488], [6.762, 4.858, 4.446], [9.687, 3.72, 0.81], [9.333, 3.895, 5.736], [9.271, 8.333, 2.658], [9.004, 5.823, 3.438], [10.23, 7.688, 9.941], [1.864, 4.172, 6.023], [2.307, 1.208, 10.209], [11.259, 5.595, 5.669], [4.912, 5.697, 2.691], [9.806, 5.544, 8.124], [8.442, 6.715, 5.904], [5.206, 4.679, 0.075], [3.721, 1.142, 3.101], [1.121, 0.559, 7.682], [5.355, 0.582, 10.095], [8.999, 11.162, 1.706], [2.287, 3.911, 11.132], [5.649, 7.241, 11.235], [6.507, 1.865, 8.011], [3.754, 1.211, 7.828], [10.603, 10.528, 8.094], [3.238, 7.853, 3.644], [1.244, 0.168, 3.237], [3.951, 3.503, 4.417], [0.128, 7.182, 2.837], [3.081, 11.198, 0.257], [9.38, 3.033, 9.338]]}}, "run_times": ["tight r²SCAN relaxation in our DFT code, 5 runs (97 to 103 atoms): 17 to 34 s each on 16 vCPUs (AMD EPYC, Intel Xeon).", "r²SCAN relaxations in our DFT code at a strain of each sign, 24 runs (97 to 103 atoms): 31 to 79 s each on 16 vCPUs (AMD EPYC, Intel Xeon)."]}